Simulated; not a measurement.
{"formula": "YSbO4", "space_group": "P2_1/c", "property": "Mössbauer parameters", "of": {"nucleus": "121Sb"}, "method": {"name": "r²SCAN", "program": "dft", "known_error": "In our tests its isomer shifts missed 16 measured ones by 0.5 mm/s on average, and its quadrupole couplings missed 83 measured ones of various elements, three of them Sb's, by 10% in the median."}, "notes": ["The parameters are for atoms at rest. Velocities are for the γ ray of 37.13 keV. The coupling is eQVzz, for the ground level's tabulated quadrupole moment Q of −543 mb (Stone, IAEA, INDC(NDS)-0833, 2021).", "The isomer shift is against InSb, from the density at the nucleus by a straight line that is fitted to the measured shifts of 16 sites. In our tests that line put InSb itself at +0.47 mm/s, and not at zero. How well it ranks similar crystals hasn't been tested.", "Spin–orbit coupling is left out, which can move the gradients at and beside Sb. In our tests it moved some heavy elements' by next to nothing, and Bi's in Bi₂Se₃ by over half.", "The remaining notes are on the crystal's structure and ground state.", "The gap in r²SCAN is typically 20 to 30% too narrow, by our tests."], "structure": {"cell": {"a": 7.585, "b": 5.345, "c": 7.482, "beta": 98.85}, "sites": [["Y", "4e", 0.1457, 0.2253, 0.3903], ["Sb", "4e", 0.3368, 0.7313, 0.1935], ["O", "4e", 0.1144, 0.5237, 0.1745], ["O", "4e", 0.1776, 0.0095, 0.1203], ["O", "4e", 0.3304, 0.6213, 0.9395], ["O", "4e", 0.4338, 0.0929, 0.8068]], "relaxed_in": "r²SCAN", "starting_structure": "a calculated one from the Alexandria database"}, "values": {"sites": {"Sb": {"isomer_shift_mm_per_s": 8.21, "quadrupole_coupling_mm_per_s": -2.67, "Vzz_1e21_V_per_m2": 6.09, "asymmetry": 0.4, "Vzz_axis": "at 86° to its shortest bond (to O)"}}}, "ground_state": {"method": "r²SCAN", "program": "dft", "energy_above_hull_meV_per_atom": 0, "magnetic_order": "none"}, "notes_on_the_results": {"notes": ["By Löwdin's projections, Sb's valence shell holds 0.98 s and 1.75 p electrons, of which the p orbital along the axis of Vzz holds 0.58 electrons, and the two across it 0.59 each on average. These counts move charge from anions to cations, so they compare only between sites with like neighbours, and to about 0.03 electron. In our tests an imbalance of under 0.2 electron followed the gradient poorly. In a few test crystals an s electron was worth about −19 mm/s of shift, and a p electron +1."]}, "run_times": {"this_property": ["r²SCAN single point with electric field gradients (24 atoms, 120 k-points): 9 s on 16 vCPUs (AMD EPYC).", "r²SCAN single point (24 atoms, 120 k-points): 14 s on 16 vCPUs (AMD EPYC).", "Together these used 6.1 vCPU-minutes."]}}